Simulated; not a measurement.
{"formula": "TbFeO3", "space_group": "Pnma", "property": "relaxed structure and ground state", "method": {"name": "r²SCANh", "program": "our DFT code", "in_general": "The crystal is relaxed with density functional theory in our DFT code, a plane-wave PAW code, using r²SCANh, a hybrid of r²SCAN with a tenth of exact exchange, with spin. DFT starts from a learned potential's guess (PET-MAD or PET-OMat) where that lies near the starting structure, and from the starting structure too where the guess goes far. A few collinear magnetic orders are tried wherever a moment survives, and the relaxation keeps the starting symmetry unless such an order lowers it. All this is at 0 K, for perfectly ordered crystals, without zero-point energy, spin–orbit coupling, a Hubbard U or long-range dispersion forces. Here r²SCAN relaxes each crystal first and searches its magnetic orders. r²SCANh then relaxes it again on a coarser k-mesh, and its energy is corrected to the usual mesh by the change that r²SCAN shows between the two. That leaves an error of about 2 meV per atom in an insulator, and up to 20 in a metal. Where both functionals give a crystal no moments and a gap of over 0.15 eV, and r²SCAN shows that the coarser mesh displaces its structure, that is corrected in the same way.", "caveats": ["Holding 4f in the core can leave false steps in formation energy against La and Lu, which keep it in the valence. We haven't measured them in r²SCANh. A frozen 4f shell overstates the lanthanides' contraction. In our r²SCAN tests against measured cells, insulators' volumes were typically 2% too large with Pr or Nd and 1 to 2% too small with Dy to Tm, against 0.5% too large with Y, La or Lu.", "Our PAW files hold the 4f electrons of Tb in the core, as those of a trivalent ion, so its 4f moments and levels are left out unless a method treats that shell by name."]}, "notes": ["Tb is calculated as trivalent, with its 4f electrons held in the core, so their moment and levels are left out. Its PAW file is pslibrary's, regenerated by Quantum ESPRESSO 7.5's atomic code with an added f projector that was set by agreement with VASP.", "Holding 4f in the core can leave false steps in formation energy against La and Lu, which keep it in the valence. We haven't measured them in r²SCANh. A frozen 4f shell overstates the lanthanides' contraction. In our r²SCAN tests against measured cells, insulators' volumes were typically 2% too large with Pr or Nd and 1 to 2% too small with Dy to Tm, against 0.5% too large with Y, La or Lu."], "structure": {"cell": {"a": 5.594, "b": 7.601, "c": 5.28}, "sites": [["Tb", "4c", 0.0683, 0.25, 0.4814], ["Fe", "4a", 0, 0, 0], ["O", "4c", 0.463, 0.25, 0.6081], ["O", "8d", 0.1966, 0.5557, 0.6944]], "relaxed_in": "r²SCANh", "starting_structure": "a measured one from the Crystallography Open Database", "before_relaxation": {"space_group": "Pnma", "cell": {"a": 5.602, "b": 7.635, "c": 5.326}, "sites": [["Tb", "4c", 0.066, 0.25, 0.4815], ["Fe", "4a", 0, 0, 0], ["O", "4c", 0.458, 0.25, 0.61], ["O", "8d", 0.194, 0.553, 0.692]]}}, "values": {"volume_Å3_per_atom": 11.22, "density_g_per_cm3": 7.77, "formation_energy_eV_per_atom": -2.914, "band_gap_eV": 3.05, "least_direct_gap_eV": 3.05, "magnetic_order_without_4f_moments": "antiferromagnetic", "net_spin_moment_without_4f_moments_μB_per_formula_unit": 0.0, "largest_atomic_spin_moment_without_4f_moments_μB": 3.93}, "measured": ["Measured at an unlisted temperature: a = 5.602 Å, b = 7.635 Å and c = 5.326 Å (Bertaut et al., Solid State Communications, 1967; COD 1008091). The relaxed volume is 1.4% smaller. In the measured cell, the relaxed fractional coordinates put every atom within 0.03 Å of its measured place."], "notes_on_the_results": {"notes": ["Relaxed TbFeO₃: space group Pnma, 20 atoms in the primitive cell, 11.22 Å³ per atom, 7.77 g/cm³", "Neighbours: Tb has 8 O at 2.25 to 2.68 Å [1 more O at 3.17 Å]. Fe has 6 O (2 at 1.99, 2 at 2.00 and 2 at 2.03 Å) [FeO₆ octahedron]. O1 has 2 Fe at 1.99 Å (145° apart) and 2 Tb at 2.25 and 2.31 Å. O2 has 2 Fe at 2.00 and 2.03 Å (146° apart) and 3 Tb (1 at 2.29, 1 at 2.49 and 1 at 2.68 Å). The shortest Tb–Fe distance is 3.07 Å, Tb–Tb 3.71 Å and Fe–Fe 3.80 Å.", "Formation energy: −2.914 eV per atom, from hcp Tb (space group P6_3/mmc, with weak ferromagnetic 5d moments in r²SCANh), ferromagnetic bcc Fe (space group Im-3m) and O₂ molecules.", "Magnetism: antiferromagnetic, with no net moment. Spins are opposed in all of the Fe–Fe pairs at 3.80 Å and in all at 3.85 Å. The spins form alternating (110) layers, 2.3 Å apart. The pairs that O bridges at over 140° are Fe–O–Fe at 3.80 Å (145°) and 3.85 Å (146°), all opposed. The moments within atomic spheres, whose radii are about 0.4 of each atom's shortest bond and so grow with it, are Fe ±3.93 μB. Tb's 4f moment is left out, since its 4f electrons are held in the core. r²SCAN searched the magnetic orders from 18 collinear starts, and its best with opposed spins was then relaxed in r²SCANh, as were parallel spins. In r²SCANh it lies 219 meV per Fe below them. In r²SCAN itself, the best order with opposed spins lies 283 meV per Fe below parallel spins.", "r²SCAN had relaxed the crystal to 11.27 Å³ per atom.", "Band gap (r²SCANh): 3.05 eV, direct, at the zone-boundary point k = (0, 0.5, 0.5). On this structure r²SCAN's gap is 1.64 eV, and direct. Here k is in the reciprocal axes of the conventional cell."]}, "run_times": {"this_calculation": ["The learned potential PET-OMat, first guess at the structure, which DFT may not use (20 atoms): 7 s on 4 vCPUs (AMD EPYC).", "Our DFT code, r²SCAN single point, 7 runs (20 atoms): from 15 s (72 k-points, light settings) to 57 s (24 k-points, spin-polarised) on 4 vCPUs, summing to 4.2 min.", "Our DFT code, r²SCAN single point, 21 runs (spin-polarised): from 6 s (20 atoms, 72 k-points, light settings) to 33 s (20 atoms, 192 k-points) on 16 vCPUs, summing to 6.0 min.", "Our DFT code, r²SCAN relaxation, 2 runs (20 atoms, spin-polarised): 38 s (90 k-points, 6 steps) and 45 s (36 k-points, 7 steps) on 16 vCPUs.", "Our DFT code, r²SCANh single point, 4 runs (20 atoms, 24 k-points, spin-polarised): 65 s to 2.1 min each on 16 vCPUs, summing to 6.5 min.", "Our DFT code, PBEsol+U single point, 2 runs (20 atoms, 18 k-points, spin-polarised): 15 to 29 s each on 4 vCPUs (Intel Xeon).", "Our DFT code, r²SCANh relaxation, 2 runs (20 atoms, 24 k-points, spin-polarised, 4 steps): 3.7 to 4.6 min each on 16 vCPUs (AMD EPYC).", "Our DFT code, r²SCAN single point with band energies, 2 runs (20 atoms, 180 k-points, spin-polarised): 26 s (bands at 20 k-points) and 52 s (bands at 102 k-points) on 16 vCPUs.", "Our DFT code, r²SCANh single point with band energies (20 atoms, 32 k-points, bands at 1 k-point, spin-polarised): 2.0 min on 16 vCPUs (AMD EPYC).", "Together these used 7.1 vCPU-hours."]}}